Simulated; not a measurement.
{"subject": "Diffusion of one Pb adatom on Pd(100)", "series": ["Adatoms on Pd(100), in which the adatom changes", "Pb adatoms on metals' fcc (100) faces, in which the substrate's metal changes"], "substrate": "The cell has Pd₈₀ and one adatom, in 10.96 × 10.96 Å at 90°, and is 23.2 Å high. It was cut from the fcc crystal (a = 3.875 Å in PBEsol), with close-packed rows along x, and its lowest 32 atoms are held. The clean slab was relaxed in each semilocal method, also from one random shake, which found nothing lower by over 0.02 eV. No other reconstruction was tried, whatever the real face does.", "method": {"PBEsol": "Plane-wave PAW in the DFT code, with a cutoff of 420 eV (the middle of a smooth one), 3 × 3 k-points centred on Γ, Gaussian smearing of 0.15 eV extrapolated to zero, and a dipole correction. Sites and saddles were run without spin, unless a test of each found a lower magnetic state. Each site and saddle is converged to 0.03 eV/Å on DFT's own forces, and each saddle's DFT curvature along its path is negative or nearly zero, unless a doubt says otherwise. Forces had an SCF tolerance of 1e-6 eV an atom, which is looser than the default. Each energy had the default, and the program's search for lower electronic states. In a magnetic slab that search keeps the order of the slab's moments.", "r²SCAN+rVV10": "Converged in the same way at its own lattice constant (+0.4%), with a cutoff of 450 eV. Its points began at PBEsol's, and it had no search of its own for other sites or paths.", "RPBE": "Converged in the same way at its own lattice constant (+2.7%), with a cutoff of 420 eV. Its points began at PBEsol's, and it had no search of its own for other sites or paths.", "search": "The learned potential PET-MAD-S v1.6.0, corrected to this case's 15 PBEsol points, proposed the structures. From 5 unlike places it found 1 site and traced 1 path between sites, and 2 exchanges with one surface atom, of which DFT followed the lowest if it came within about 0.6 eV of the hops. Every energy here is DFT's, but which sites a saddle joins, and the stability of each point in other directions, rest on that corrected potential.", "left_out": "The energies have no zero-point or thermal part, and no spin–orbit coupling. The cell is neutral, and the surface has no defects but those named."}, "known_errors": ["Against 87 measured barriers on flat faces, mostly of metals, r²SCAN+rVV10's median error is 26% (0.08 eV), more often too high than too low, which misses our mark of 20%. Between cases that share an adatom or a substrate and differ by over 0.1 eV, it has the right order in 169 of 186 pairs, with a mean error of 47% of the mean difference. The measurements have errors too, and those of different laboratories sometimes differ severalfold. On the 67 that all three have, the median errors are 25% in r²SCAN+rVV10, 26% in PBEsol and 19% in RPBE.", "Against 26 measured adsorption energies of metal atoms, nearly all on metals, r²SCAN+rVV10's median error is 26% (0.53 eV; always guessing the measured median gives 15%), and it binds too strongly in 21. That misses our mark of 10%.", "A harder search from other starts, begun on another potential, was made for 24 random cases of this sort. It changed none of 31 barriers by over 0.03 eV, and 2 more had a value in only one of the searches. Rearranged structures are only met by chance, and it met one over 0.1 eV below the usual search's lowest in 1 of those cases. In one its lowest site was 1.6 eV (20%) higher.", "In 15 random cases on flat metals, two more layers with a finer k-mesh and more vacuum changed barriers by a mean of 0.01 eV (2% of their mean size) and at most 0.03 eV, and adsorption energies by a mean of 0.04 eV (1% or less of their mean size) and at most 0.14 eV. In 1 case the larger cell gave no barrier. In one more the two cells' lowest sites were unlike structures, 2.8 eV apart.", "In 11 random cases on flat metals, a wider cell changed barriers by a mean of 0.01 eV (3% of their mean size) and at most 0.07 eV, and adsorption energies by a mean of 0.04 eV (1% of their mean size) and at most 0.11 eV. In one more the two cells' lowest sites were unlike structures, 1.1 eV apart."], "meanings": "An adsorption energy is from the clean slab and the free atom, and is negative where the atom binds. A barrier for hopping is the highest saddle on the lowest route that was found from the adatom's lowest site to a copy of it, less that site's energy. A structure counts as rearranged, and not as a site, if an atom of the slab has left its place, or if the adatom lies over 2 Å below where it would touch the slab from above (by covalent radii). In an exchange the adatom takes a surface atom's place, and that atom becomes the adatom. Its barrier also counts from the lowest site.", "doubts": ["Some of these results are doubtful; see the notes after them."], "energies_eV": {"barrier for hopping, in the easiest direction": {"PBEsol": 0.696, "r²SCAN+rVV10": 0.692, "RPBE": 0.577}, "barrier for exchange with a surface atom": {"PBEsol": 1.115, "r²SCAN+rVV10": 1.085, "RPBE": 0.913}, "adsorption energy": {"PBEsol": -5.28, "r²SCAN+rVV10": -5.07, "RPBE": -4.179}}, "agreement_between_methods": ["The barrier for hopping spans 0.119 eV among these 3 methods, or 18% of their mean size.", "The adsorption energy spans 1.101 eV among these 3 methods, or 23% of their mean size.", "Of the easiest hop and exchange, the easiest hop is lower in PBEsol, r²SCAN+rVV10 and RPBE.", "They agree on the sign of each energy that more than one of them gives."], "rates_per_second": {"about": "At 25, 100, 250 and 400 °C, for crossing one copy of that saddle from the site that its barrier counts from, by transition-state theory with no tunnelling or recrossing. Every method takes PBEsol's prefactors, which treat the adatom alone, on a held slab, as a quantum harmonic oscillator. The prefactors haven't been checked against measurements, and an error of 0.1 eV in a barrier changes a rate 49-fold at 25 °C and 5.6-fold at 400 °C.", "hopping, in the easiest direction": {"prefactor": "1.8e12, 1.8e12, 1.8e12, 1.8e12 (from vibrations of 2.1, 2.1 and 3.1 THz at the site, and 2.1 and 3.6 THz across the saddle)", "PBEsol": "3.1e0, 7.3e2, 3.6e5, 1.1e7", "r²SCAN+rVV10": "3.7e0, 8.2e2, 3.9e5, 1.2e7", "RPBE": "3.2e2, 2.9e4, 5.1e6, 8.8e7", "fastest_over_slowest": "1.0e2, 40, 14, 7.8"}, "exchange with a surface atom": {"prefactor": "1.8e12, 1.8e12, 1.8e12, 1.8e12 (assumed to be that for hopping in the easiest direction, so these rates may be tenfold off or more)", "PBEsol": "2.6e-7, 1.6e-3, 3.3e1, 8.2e3", "r²SCAN+rVV10": "8.4e-7, 4.1e-3, 6.5e1, 1.4e4", "RPBE": "6.8e-4, 8.5e-1, 2.9e3, 2.7e5", "fastest_over_slowest": "2.6e3, 5.3e2, 88, 33"}}, "routes_in_PBEsol": {"barrier for hopping, in the easiest direction": "Routes of this height span the whole plane. On the corrected potential one of them has 1 move, of 2.7 Å, and advances by (0.0, 2.7) Å.", "barrier for exchange with a surface atom": "On the corrected potential the Pd atom that is pushed out ends 4.0 Å from where the adatom was."}, "sites_and_saddles_in_PBEsol": {"lowest site": {"place": "a fourfold hollow", "nearest_neighbours_A": "3 Pd at 2.70, 1 Pd at 2.71", "height_over_the_clean_slab's_outermost_atom_A": 1.89, "most_displaced_atom_of_the_slab": "Pd, by 0.07 Å", "adatom's_Bader_charge_e": 0.57, "adatom's_Hirshfeld_moment_muB": 0.0, "change_in_the_work_function_eV": -0.36, "atoms_around_the_adatom_A": "Pb 0.00 0.00 0.00; Pd -1.40 1.40 -1.83; Pd -1.40 -1.40 -1.83; Pd 1.40 -1.41 -1.83; Pd 1.40 1.40 -1.84; Pd 0.00 0.00 -3.75"}, "saddle of the hop": {"energy_over_the_lowest_site_eV": 0.696, "place": "a bridge", "nearest_neighbours_A": "2 Pd at 2.59", "height_over_the_clean_slab's_outermost_atom_A": 2.13, "most_displaced_atom_of_the_slab": "Pd, by 0.07 Å", "adatom's_Bader_charge_e": 0.61, "adatom's_Hirshfeld_moment_muB": 0.0, "change_in_the_work_function_eV": -0.51, "adatom's_rough_share_of_the_motion_along_the_path": 0.95, "atoms_around_the_adatom_A": "Pb 0.00 0.00 0.00; Pd -1.43 0.00 -2.16; Pd 1.44 0.00 -2.15; Pd -1.36 -2.73 -2.09; Pd -1.36 2.73 -2.09; Pd 1.37 -2.73 -2.09; Pd 1.37 2.73 -2.10"}, "saddle of the exchange": {"energy_over_the_lowest_site_eV": 1.115, "nearest_neighbours_A": "3 Pd at 2.60, 1 Pd at 2.81", "height_over_the_clean_slab's_outermost_atom_A": 1.36, "most_displaced_atom_of_the_slab": "Pd, by 1.65 Å, with its neighbours 2 Pd at 2.51, 1 Pb at 2.60, 1 Pd at 2.78, 1 Pd at 2.91 Å", "adatom's_Bader_charge_e": 0.57, "adatom's_Hirshfeld_moment_muB": 0.0, "change_in_the_work_function_eV": -0.25, "adatom's_rough_share_of_the_motion_along_the_path": 0.35, "atoms_around_the_adatom_A": "Pb 0.00 0.00 0.00; Pd -1.83 -1.83 -0.29; Pd 1.94 -1.07 -1.36; Pd -1.07 1.94 -1.36; Pd 1.77 1.77 -1.28; Pd 0.37 0.37 -3.15; Pd 0.42 -2.32 -3.20; Pd -2.32 0.42 -3.20; Pd -0.83 -3.86 -1.36; Pd -3.86 -0.83 -1.36"}, "end of the exchange": {"nearest_neighbours_A": "1 Pd at 2.65, 2 Pd at 2.74, 1 Pd at 2.89, 4 Pd at 2.95, 1 Pd at 3.06", "height_over_the_clean_slab's_outermost_atom_A": 0.39, "most_displaced_atom_of_the_slab": "Pd, by 2.75 Å, with its neighbours 1 Pd at 2.60, 1 Pb at 2.65, 2 Pd at 2.65 Å", "place": "in the place of the atom that it pushed out", "adatom's_Bader_charge_e": 0.64, "adatom's_Hirshfeld_moment_muB": 0.0, "change_in_the_work_function_eV": -0.29, "atoms_around_the_adatom_A": "Pb 0.00 0.00 0.00; Pd -1.59 -1.59 1.38; Pd 2.71 -0.11 -0.37; Pd -0.11 2.71 -0.37; Pd 1.27 1.27 -2.26; Pd -2.92 -0.11 -0.36; Pd -0.11 -2.92 -0.36; Pd 1.25 -1.46 -2.24; Pd -1.46 1.25 -2.24; Pd -1.48 -1.48 -2.23; Pd 2.65 2.65 -0.37; Pd 2.64 -2.86 -0.37; Pd -2.86 2.64 -0.37; Pd -2.93 -2.93 -0.40"}}, "clean_surface": {"work_function_eV": {"PBEsol": 5.24, "r²SCAN+rVV10": 5.14, "RPBE": 4.89}, "top_layer's_d_band_centre_from_the_Fermi_level_eV": {"PBEsol": {"Pd": -1.73}}, "largest_Hirshfeld_moment_of_an_atom_muB": {"PBEsol": 0.0, "r²SCAN+rVV10": 0.47, "RPBE": 0.32}}, "free_atom": {"moment_muB": {"PBEsol": 2.0, "r²SCAN+rVV10": 2.0, "RPBE": 2.0}, "has_fractional_occupations_in": ["PBEsol"]}, "notes_on_the_results": {"doubts": ["The clean slab is magnetic in r²SCAN+rVV10 (up to 0.47 μB on an atom) and RPBE (up to 0.32 μB on an atom), but not in PBEsol. That magnetism may be an error of the functional, which its values then carry."]}, "run_times": ["r²SCAN+rVV10 relaxation of a bulk metal in the DFT code (1 atoms): 9 s on 8 vCPUs (AMD EPYC).", "r²SCAN+rVV10 relaxation of a clean slab (80 atoms): 1,175 s on 16 vCPUs (AMD EPYC).", "PBEsol relaxation of a bulk metal in the DFT code (1 atoms): 7 s on 8 vCPUs (AMD EPYC).", "PBEsol relaxation of a clean slab, 2 runs (80 atoms): 53 to 284 s each on 16 vCPUs (AMD EPYC).", "search for sites and paths on the learned potential PET-MAD-S v1.6.0 (81 atoms): 200 s on 8 vCPUs (AMD EPYC).", "PBEsol single points that steer the search in the DFT code, 2 runs (81 atoms): 13 to 16 s each on one H100.", "search for sites and paths on the learned potential PET-MAD-S v1.6.0, corrected to the DFT points so far, 2 runs (81 atoms): 224 to 256 s each on 8 vCPUs (AMD EPYC).", "PBEsol points that settle a minimum, and its search for lower states, in the DFT code, 2 runs (81 atoms): 32 to 39 s each on one H100.", "PBEsol points that settle a saddle, and its search for lower states, in the DFT code, 2 runs (81 atoms): 34 to 36 s each on one H100.", "PBEsol single point of a clean slab, with the search for lower states, in the DFT code (80 atoms): 264 s on 16 vCPUs (AMD EPYC).", "PBEsol states of a free atom in the DFT code (1 atoms): 67 s on 8 vCPUs (AMD EPYC).", "PBEsol single points for the adatom's vibrations in the DFT code, 2 runs (81 atoms): 19 to 22 s each on one H100.", "r²SCAN+rVV10 single point of a clean slab, with the search for lower states, in the DFT code (80 atoms): 378 s on 16 vCPUs (AMD EPYC).", "r²SCAN+rVV10 states of a free atom in the DFT code (1 atoms): 122 s on 8 vCPUs (AMD EPYC).", "r²SCAN+rVV10 points that settle a minimum, and its search for lower states, in the DFT code (81 atoms): 37 s on one H100.", "r²SCAN+rVV10 points that settle a saddle, and its search for lower states, in the DFT code, 2 runs (81 atoms): 46 to 58 s each on one H100.", "RPBE relaxation of a bulk metal in the DFT code (1 atoms): 12 s on 8 vCPUs (AMD EPYC).", "RPBE relaxation of a clean slab, 2 runs (80 atoms): 61 to 484 s each on 16 vCPUs (AMD EPYC).", "RPBE single point of a clean slab, with the search for lower states, in the DFT code (80 atoms): 442 s on 16 vCPUs (AMD EPYC).", "RPBE states of a free atom in the DFT code (1 atoms): 34 s on 8 vCPUs (AMD EPYC).", "RPBE points that settle a minimum, and its search for lower states, in the DFT code (81 atoms): 45 s on one H100.", "RPBE points that settle a saddle, and its search for lower states, in the DFT code, 2 runs (81 atoms): 45 to 47 s each on one H100."]}